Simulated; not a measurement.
{"formula": "CaY2Bi2", "space_group": "P4/mbm", "property": "electric field gradients and quadrupole couplings", "method": {"name": "r²SCAN+rVV10", "program": "dft", "known_error": "In our tests on 74 crystals, 83 quadrupole couplings of various elements lay typically 10% from the measured ones, and within 25% four times in five, though small ones can be far off."}, "notes": ["The gradients are for atoms at rest. Vzz is the tensor's principal value of largest size. A coupling is the size of eQVzz/h, for the isotope's tabulated quadrupole moment Q (Stone, IAEA, INDC(NDS)-0833, 2021, and for Bi arXiv:2503.19488). The gradients are calculated with harder PAW data than usual, which can change the gradients at elements other than Bi by about a tenth.", "Spin–orbit coupling is left out, which can move the gradients at and beside Bi. In our tests it moved some heavy elements' by next to nothing, and Bi's in Bi₂Se₃ by over half."], "caution": "Some of these results are doubtful; see the notes after them.", "values": {"sites": {"Ca": {"Vzz_1e21_V_per_m2": -1.27, "asymmetry": 0.0, "isotope": "43Ca", "quadrupole_coupling_size_MHz": 1.26, "highest_NQR_line_MHz": 0.269}, "Y": {"Vzz_1e21_V_per_m2": 3.58, "asymmetry": 0.84}, "Bi": {"Vzz_1e21_V_per_m2": -0.47, "asymmetry": 0.17, "Vzz_axis": "along c", "isotope": "209Bi", "quadrupole_coupling_size_MHz": 4.75, "highest_NQR_line_MHz": 0.79}}}, "structure": {"cell": {"a": 8.442, "c": 4.23}, "sites": [["Ca", "2a", 0, 0, 0], ["Y", "4h", 0.1526, 0.6526, 0.5], ["Bi", "4g", 0.3496, 0.8496, 0]], "relaxed_in": "r²SCAN+rVV10", "starting_structure": "a calculated one from the Alexandria database"}, "ground_state": {"method": "r²SCAN+rVV10", "program": "dft", "energy_above_hull_meV_per_atom": 74, "magnetic_order": "none"}, "notes_on_the_results": {"notes": ["By Löwdin's projections, Bi's p orbital along the axis of Vzz holds 1.31 electrons, and the two across it 1.31 each on average. These counts move charge from anions to cations, so they compare only between sites with like neighbours, and to about 0.03 electron. In our tests an imbalance of under 0.2 electron followed the gradient poorly.", "At Ca and Y, a coarser mesh of k-points may change the gradient by up to a quarter, or by 0.04 × 10²¹ V/m² where it is small.", "Where the asymmetry is near 1, Vzz's sign and axis say little."]}, "run_times": {"this_property": ["r²SCAN+rVV10 single point with electric field gradients, 2 runs (10 atoms, 800 eV cutoff): 30 s (648 k-points) and 41 s (1,274 k-points) on 16 vCPUs (AMD EPYC).", "r²SCAN+rVV10 single point (10 atoms, 300 k-points): 31 s on 4 vCPUs (AMD EPYC).", "Together these used 21 vCPU-minutes."]}}